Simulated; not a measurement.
{"material": "amorphous Zr₄₂Ta₃₄La₂₄ oxide", "family": "amorphous high-κ oxides", "design": {"base": "Zr", "second": "La", "second_percent": 24, "third": "Ta", "third_percent": 34, "fourth": null, "fourth_percent": 0, "nitrogen": 0}, "nominal_atomic_percent": {"La": 7.87, "O": 67.21, "Ta": 11.15, "Zr": 13.77}, "method": "One cell of this glass, which learned potentials quenched from the melt and DFT then relaxed. One cell's values scatter about the glass's. Springs kept the hot anions from pairing. So fast a quench leaves more disorder than a real glass has, and the composition may really crystallise or unmix. VASP then calculated the cells in r²SCAN+rVV10 at one k-point, without spin. A cell counts as relaxed if no force is over 0.15 eV/Å. A learned potential proposes how the ions follow a strain or a field, and directions in which it slides are pinned. That can leave one cell's modulus a fifth too high. The moduli are Voigt's averages, an upper bound. Neighbours are counted within 1.32 times the cation's usual distance to its three nearest anions, and their means are over the cations. The mean bond length averages each kind of bond's median. The formation energy is from the elements' crystals and molecules, whose runs had their own cutoff and k-meshes, with no correction. The electrons' responses are plain r²SCAN's. The spectrum is of independent electrons on a finer mesh, with the empty bands raised by HSE06's shift. Tauc's line is fitted where α is 30,000 to 200,000 per cm, and no gap is given where it ends well below the cells' lowest transitions. The index is at 633 nm, from ε∞ in a finite field, with that spectrum's dispersion.", "check_against_measurements": {"summary": "Against measurements on dense films and bulk glasses of oxides and oxynitrides, this method's mean error, and its root-mean-square error in a change, were: density 1% low and 5% (45 cases); Young's modulus 18% low and 21% (29 cases); index 1% high and 3% (34 cases); dielectric constant κ 3% low and 37% (76 cases); Tauc gap 13% low and 23% (31 cases, and 1 with no value). Over amorphous materials of all sorts, they were 1% high and 2% for 50 bond lengths, and 1% high and 13% for 53 coordination numbers. No formation energy or thermal conductivity was compared.", "properties": {"density": {"bar": "met", "least_change_taken_as_resolved": "12%"}, "Young's modulus": {"bar": "missed, with an error in a change of 21% (23% among films), against a bar of 11% and 64% for predicting no change", "least_change_taken_as_resolved": "26%"}, "refractive index": {"bar": "missed, with an error in a change of 4.1% among films, against a bar of 3.5% and 19% for predicting no change", "least_change_taken_as_resolved": "7%"}, "dielectric constant κ": {"bar": "missed, with an error in a change of 37% (45% among films), against a bar of 15% and 90% for predicting no change", "least_change_taken_as_resolved": "57%"}, "Tauc gap": {"bar": "missed, with an error in a change of 23%, against a bar of 9% and 39% for predicting no change", "least_change_taken_as_resolved": "26%"}, "mean bond length": {"bar": "missed, with an error in a change of 2.7% among films, against a bar of 2% and 22% for predicting no change", "least_change_taken_as_resolved": "4%"}, "mean coordination number": {"bar": "missed, with an error in a change of 13% (15% among films), against a bar of 10% and 69% for predicting no change", "least_change_taken_as_resolved": "17%"}}}, "known_limit": "In the comparison with measurements, five of nine films with much La or Zr had a calculated κ of 1.6 to 1.8 times the measured one, though two of LaLuO₃ had a third too little. So a rise in κ that comes from adding either may not be real.", "atoms_in_the_cell": {"La": 8, "O": 65, "Ta": 10, "Zr": 14}, "density_g_per_cm3": 6.46, "youngs_modulus_gpa": 102.951, "mean_coordination": 6.375, "mean_bond_length_angstrom": 2.193, "formation_energy_ev_per_atom": -3.51, "static_dielectric_constant": 22.765, "refractive_index": 2.12, "tauc_gap_ev": 5.0, "bulk_modulus_gpa": 102.883, "shear_modulus_gpa": 38.61, "electronic_dielectric_constant": 4.339, "hse06_gap_between_levels_at_gamma_ev": 4.86, "failures": [], "structure_from_the_learned_potential": {"cubic_cell_side_angstrom": 11.103, "positions_angstrom": {"La": [[0.345, 10.103, 0.603], [3.694, 3.036, 1.449], [8.668, 7.547, 2.008], [1.69, 2.893, 9.169], [7.446, 0.074, 0.871], [10.21, 2.291, 2.274], [6.997, 1.76, 4.492], [10.086, 10.047, 4.502]], "O": [[4.628, 9.671, 9.88], [9.891, 3.659, 7.045], [9.688, 0.529, 0.904], [3.796, 1.128, 8.838], [9.813, 10.845, 6.908], [5.25, 5.549, 5.081], [9.313, 3.97, 0.795], [1.133, 10.583, 5.608], [3.525, 7.301, 10.302], [4.654, 10.119, 4.342], [11.1, 6.069, 0.154], [2.548, 4.653, 11.065], [2.439, 8.845, 7.581], [7.888, 5.43, 2.99], [5.928, 7.177, 9.36], [0.521, 0.453, 3.026], [8.238, 9.678, 2.783], [10.298, 4.165, 3.95], [4.842, 8.978, 6.633], [10.475, 9.69, 9.343], [9.524, 1.35, 4.608], [4.787, 0.731, 0.745], [1.828, 7.653, 1.127], [0.607, 1.184, 7.927], [9.82, 8.527, 0.387], [9.398, 6.78, 9.081], [2.196, 7.744, 5.11], [0.032, 8.479, 2.972], [5.023, 2.914, 5.757], [2.6, 9.549, 3.366], [2.817, 10.31, 1.004], [2.547, 4.949, 5.713], [8.167, 4.222, 9.145], [3.788, 6.351, 7.465], [2.425, 1.739, 11.046], [1.704, 3.192, 3.208], [7.586, 10.463, 5.371], [5.446, 4.198, 2.689], [5.853, 3.894, 11.04], [1.196, 5.915, 3.342], [0.06, 5.735, 5.929], [6.123, 0.224, 2.894], [8.156, 1.831, 7.136], [5.914, 0.647, 7.141], [0.897, 2.597, 5.525], [0.069, 8.25, 6.981], [9.148, 7.417, 4.904], [6.014, 4.504, 7.766], [5.756, 6.403, 1.254], [7.244, 8.713, 0.192], [3.677, 6.779, 3.017], [5.216, 9.169, 1.866], [8.298, 5.692, 6.735], [7.673, 3.8, 5.313], [3.258, 0.645, 5.947], [1.82, 10.49, 9.705], [3.476, 1.259, 3.131], [7.834, 10.647, 9.479], [7.74, 2.386, 2.251], [10.8, 3.847, 9.606], [7.903, 5.804, 0.014], [1.42, 6.246, 8.875], [3.487, 3.362, 7.668], [6.517, 7.538, 3.69], [8.151, 8.76, 7.666]], "Ta": [[1.032, 4.459, 4.539], [4.403, 4.741, 6.538], [3.445, 0.091, 10.452], [4.134, 10.674, 2.429], [1.772, 7.743, 3.025], [1.899, 6.337, 10.699], [8.048, 3.788, 7.257], [9.742, 5.122, 10.369], [4.356, 1.622, 7.057], [5.345, 6.102, 3.203]], "Zr": [[0.642, 10.195, 7.93], [7.784, 10.828, 7.49], [9.38, 7.361, 7.018], [10.317, 1.753, 6.49], [1.792, 1.195, 4.306], [6.555, 9.521, 3.968], [8.729, 8.723, 9.807], [3.104, 9.524, 5.561], [5.312, 8.048, 0.195], [8.912, 5.372, 4.736], [7.279, 4.186, 1.458], [6.461, 5.242, 9.718], [1.595, 6.775, 6.842], [4.323, 8.207, 8.32]]}}, "structure_relaxed_by_dft": {"cubic_cell_side_angstrom": 11.042, "positions_angstrom": {"La": [[0.333, 10.058, 0.603], [3.652, 3.038, 1.437], [8.734, 7.489, 2.036], [1.674, 2.893, 9.126], [7.444, 0.09, 0.816], [10.161, 2.281, 2.306], [6.86, 1.724, 4.453], [10.037, 9.987, 4.498]], "O": [[4.598, 9.62, 9.85], [9.79, 3.696, 6.93], [9.667, 0.565, 0.85], [3.799, 1.169, 8.83], [9.755, 10.788, 6.873], [5.284, 5.552, 5.043], [9.268, 3.949, 0.815], [1.122, 10.561, 5.581], [3.593, 7.176, 10.196], [4.689, 10.183, 4.36], [0.024, 6.013, 0.172], [2.543, 4.595, 10.986], [2.491, 8.825, 7.525], [7.699, 5.375, 2.961], [6.015, 7.226, 9.305], [0.527, 0.447, 3.009], [8.244, 9.62, 2.788], [10.171, 4.197, 3.946], [4.909, 8.904, 6.549], [10.365, 9.62, 9.27], [9.457, 1.374, 4.602], [4.755, 0.759, 0.742], [1.9, 7.616, 1.1], [0.603, 1.192, 7.897], [9.765, 8.45, 0.351], [9.363, 6.694, 9.026], [2.23, 7.721, 5.065], [0.08, 8.475, 2.909], [4.924, 2.918, 5.67], [2.653, 9.519, 3.38], [2.81, 10.253, 1.024], [2.567, 4.951, 5.636], [8.069, 4.206, 9.143], [3.803, 6.347, 7.42], [2.338, 1.708, 11.01], [1.626, 3.189, 3.186], [7.544, 10.4, 5.337], [5.413, 4.089, 2.691], [5.805, 3.79, 10.974], [1.146, 5.918, 3.331], [0.103, 5.715, 5.967], [6.12, 0.191, 2.819], [8.138, 1.814, 7.22], [5.891, 0.691, 7.055], [0.887, 2.628, 5.524], [0.102, 8.23, 6.911], [9.088, 7.329, 4.849], [5.951, 4.469, 7.748], [5.648, 6.273, 1.154], [7.201, 8.65, 0.257], [3.667, 6.693, 2.993], [5.162, 9.069, 1.932], [8.171, 5.667, 6.71], [7.522, 3.733, 5.327], [3.224, 0.657, 5.929], [1.812, 10.401, 9.643], [3.482, 1.297, 3.146], [7.714, 10.522, 9.424], [7.69, 2.316, 2.218], [10.696, 3.805, 9.493], [7.848, 5.774, 0.022], [1.416, 6.231, 8.82], [3.445, 3.386, 7.623], [6.506, 7.47, 3.615], [8.143, 8.679, 7.583]], "Ta": [[0.975, 4.468, 4.549], [4.378, 4.743, 6.47], [3.411, 0.1, 10.406], [4.143, 10.652, 2.427], [1.814, 7.702, 3.014], [1.921, 6.299, 10.638], [7.95, 3.751, 7.267], [9.686, 5.09, 10.312], [4.317, 1.652, 7.027], [5.358, 6.012, 3.141]], "Zr": [[0.627, 10.137, 7.89], [7.733, 10.743, 7.427], [9.38, 7.265, 6.968], [10.242, 1.768, 6.477], [1.785, 1.217, 4.296], [6.532, 9.431, 3.93], [8.613, 8.616, 9.741], [3.14, 9.506, 5.533], [5.266, 8.02, 0.229], [8.703, 5.304, 4.715], [7.227, 4.101, 1.416], [6.358, 5.239, 9.701], [1.652, 6.777, 6.814], [4.391, 8.181, 8.266]]}}, "run_times": ["melt and quench on the learned potential PET-MAD-S 1.6 (with VASP's single points, to correct its pressure), 6 runs (97 to 104 atoms): 7,398 to 8,579 s each on 4 vCPUs (AMD EPYC).", "r²SCAN+rVV10 relaxation in VASP, 6 runs (97 to 104 atoms): 516 to 4,417 s each on 16 vCPUs (AMD EPYC, Intel Xeon).", "r²SCAN response to a field in VASP, 4 runs (97 to 104 atoms): 2,775 to 4,566 s each on 16 vCPUs (AMD EPYC).", "r²SCAN+rVV10 force constants in VASP, 4 runs (97 to 104 atoms): 819 to 2,393 s each on 16 vCPUs (AMD EPYC).", "r²SCAN+rVV10 elastic constants in VASP, 6 runs (97 to 104 atoms): 1,189 to 4,256 s each on 16 vCPUs (AMD EPYC, Intel Xeon).", "HSE06 levels in VASP, 4 runs (97 to 104 atoms): 503 to 779 s each on 16 vCPUs (AMD EPYC).", "r²SCAN optical spectrum in VASP, 4 runs (97 to 104 atoms): 961 to 1,886 s each on 16 vCPUs (AMD EPYC)."]}